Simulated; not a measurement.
{"formula": "LiCaYBr6", "space_group": "P-31c", "property": "point defect", "of": {"defect": "Ca on Li's site"}, "method": {"name": "HSE06 supercell at one k-point, with the atoms held where r²SCAN+rVV10 left them after a search in PBEsol, and corrected for its size", "program": "VASP 6.6.1, with our DFT code for the band gap and the permittivities, and pydefect 0.10.1 for the correction"}, "notes": ["Charges from +1 to −1 were calculated, in a supercell of 54 atoms whose images lie 12.0 Å apart. There, at one mean-value k-point, away from Γ, VASP relaxed ten defect structures with PBEsol, and then, with r²SCAN+rVV10, the best at each charge that the defect held. A relaxation stops, often at its first step in the second functional, once it is predicted to gain under 4 meV more in the first or 8 meV in the second, and that gain is counted. One that runs out of steps may have up to 50 meV left. The size correction (after Kumagai and Oba) uses a static permittivity of 8.3 to 8.7 by axis.", "Each charge's spin was chosen at a k-point that splits degenerate levels, and in PBEsol unless another came close there, so a higher one may be the true one. Only the nearest neighbours are listed, so longer bonds may be left out.", "The remaining notes are on the crystal's structure and ground state.", "The gap of a halide in r²SCAN+rVV10 is typically 25 to 35% too narrow, by our tests."], "caution": "Some of these results are doubtful; see the notes after them.", "values": {"host_band_gap_eV": 5.22, "stable_charges": null, "transition_levels": [{"charges": "+1/0", "above_valence_band_eV": null, "below_conduction_band_eV": null}, {"charges": "0/-1", "above_valence_band_eV": null, "below_conduction_band_eV": null}]}, "structure": {"cell": {"a": 6.932, "c": 12.756}, "sites": [["Li", "2c", "1/3", "2/3", 0.25], ["Ca", "2b", 0, 0, 0], ["Y", "2d", "2/3", "1/3", 0.25], ["Br", "12i", 0.0074, 0.3499, 0.127]], "relaxed_in": "r²SCAN+rVV10", "starting_structure": "a calculated one from the Alexandria database"}, "ground_state": {"method": "r²SCAN+rVV10", "program": "our DFT code", "energy_above_hull_meV_per_atom": 9, "magnetic_order": "none"}, "notes_on_the_results": {"notes": ["VASP then ran HSE06 on four of the defect's structures and on the perfect cell, with the atoms held. Those are the states that were stable in r²SCAN or might become so, and the hybrid hasn't tested any other charge. The valence-band top is the perfect cell's highest level, moved by r²SCAN's step from its k-point to the true top, and the gap of 5.2 eV is HSE06's by our DFT code.", "As the Fermi level rises through the gap, the defect's charge seems to go from +1 to 0, then −1. (+1/0) isn't settled: at a charge of 0, the study in r²SCAN, with self-interaction taken out, traps its electron, and the hybrid binds it less than that study does, and by under 0.6 eV if at all, on a structure from that study. Whatever that state's energy, the charges +1 and −1 cross 4.96 eV above the valence-band top and 0.26 eV below the conduction-band bottom, so the donor level is at least that deep. (0/−1) isn't settled: at a charge of 0, the study in r²SCAN, with self-interaction taken out, traps its electron, and the hybrid binds it less than that study does, and by under 0.6 eV if at all, on a structure from that study. The charge of −1 may not be stable at all, since the state at a charge of 0 may lie lower.", "Counting from the valence-band top, the study from r²SCAN+rVV10's energies, in the same gap, has (+1/0) at 4.17 eV. That study's energy at a charge of 0 isn't plain r²SCAN's, whose self-interaction tends to spread a carrier. The trapped electron's energy is taken from its orbital, as calculated in the same structure without that carrier.", "At a charge of +1, it has 6 Br at 2.84 Å, where Li had 6 Br at 2.73 Å. At a charge of −1, with two unpaired electrons and 82% of the atoms' spin on two Y, it has 6 Br at 2.83 to 2.95 Å, where Li had 6 Br at 2.73 Å.", "With self-interaction taken out, the study in r²SCAN traps an electron 1.05 eV from the conduction-band bottom, at a charge of 0. Methods can differ by half an eV or more on such a carrier, even on one structure.", "These further numbers aren't settled. A state at a charge of 0 isn't counted, since a carrier is bound less than in r²SCAN with its self-interaction taken out. If it is counted, then by HSE06's own states, at +1, 0 and −1, (+1/0) lies 0.50 eV below the conduction-band bottom, and (0/−1) lies 0.01 eV below the conduction-band bottom.", "No starting structure put a second electron into the first one's distortion, so a state with two may lie lower than any here, which would deepen its level or add one.", "HSE06 often makes so wide a gap too narrow, by a few tenths of an eV or, in the widest, by over 2 eV, so levels may lie further from one edge or both than is given, and one just inside the true gap may be missed."], "on_the_method": {"known_error": "This sort of defect wasn't checked systematically, but donors' levels deeper than 0.1 eV were 0.3 eV from measured ones on average, and anion vacancies' 0.5 eV."}}, "run_times": {"this_property": ["Our DFT code, r²SCAN single point, 2 runs (18 atoms): 13 s (32 k-points) and 17 s (75 k-points) on 4 vCPUs (Intel Xeon).", "Our DFT code, r²SCAN single point with band energies (18 atoms, 32 k-points, bands at 25 k-points): 7 s on 16 vCPUs (Intel Xeon).", "Our DFT code, r²SCAN single point with band energies, 2 runs (18 atoms): 18 s (48 k-points, bands at 4 k-points) and 19 s (32 k-points, bands at 9 k-points) on 4 vCPUs (Intel Xeon).", "Our DFT code, HSE06 single point (18 atoms, 12 k-points): 29 s on 16 vCPUs (Intel Xeon).", "Our DFT code, r²SCAN DFPT Γ-point phonons, permittivity and Born charges with their ground state (18 atoms, 32 k-points, further k-points of its own for the field's response): 39 s on 16 vCPUs (Intel Xeon).", "pydefect, finite-size charge corrections, 17 runs: 2 to 4 s each on 4 vCPUs, summing to 45 s.", "Its runs, timed or not, include those on the perfect crystal, and the semilocal search for the defect's structures."]}}